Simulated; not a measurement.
{"step": "CH3N(C)CHCN(C)CH3* → CH3N(C)CHC* + CH3NC*", "face": "Co(0001)", "about": "Part of a network of reactions for the thermal atomic layer deposition of Co on itself. The slab was cut from the crystal at rev-vdW-DF2's lattice (a = 2.478, c = 4.003 Å), and is 6.0 Å thick, with its lowest 50% of atoms held. It's a magnet in rev-vdW-DF2, with up to 1.7 μB on an atom, and the learned potentials that proposed its structures take no spin. In rev-vdW-DF2's tests of this slab with Cl, CO and an adatom, a finer k-mesh than the energies' moved an energy of adsorption by up to 0.02 eV (1.2%), a wider cell (where the site was the same) by 0.01 eV (0.7%), and more held layers by 0.02 eV (0.9%), where the percentages are of those energies' mean size. r²SCAN+rVV10 makes the clean slab a stronger magnet than rev-vdW-DF2 does (1.80 μB an atom against 1.67), and can stand apart on it: counted from CH₄ and H₂, it puts a C atom 0.67 eV higher, against at most 0.13 on the pure metals without spin.", "method": "Plane-wave PAW DFT in our DFT code. rev-vdW-DF2 made the structures and vibrations, from starts that learned potentials proposed, and r²SCAN+rVV10, optB88-vdW and RPBE are single points on those structures. optB88-vdW is close kin to rev-vdW-DF2, so their agreement shows little, and RPBE has no dispersion, so it binds large fragments too weakly. A star marks what is adsorbed. Each fragment is alone in its cell on a clean face, where a film that grows is crowded and rough. Energies are electronic, with no zero-point energy unless they say so. The slab is Co64, with its lowest 32 atoms held, in a cell of 0.85 nm² by 22.5 Å, with a dipole correction. Its k-mesh is 2×2 shifted for structures and 3×3 shifted for energies, which are extrapolated from a Gaussian smearing of 0.2 eV. Each energy had a search for lower electronic states. rev-vdW-DF2's also tested for a magnet, and the other methods have spin only where it found one. Wavenumbers are with the slab held still, so by the reduced mass the stretch of a bond to one of its atoms is too low, by up to about half where that atom is much the lighter. Reactants and products are each at their lowest found, and apart, from runs that aren't among those timed here. Atoms count as bonded within 1.22 times the sum of their covalent radii plus 0.1 Å, and hollows of different stacking aren't told apart.", "search": "The learned potential PET-MAD began 18 scans and 40 guesses with the bonds half made, and refined the lowest, which it also tried at 24 other places. Another learned potential climbed from 32 copies of the lowest tops. DFT tried 3 of the lowest paths, and a lower one may exist. Moves between sites and conformers are taken to be faster than the step. One calculator jumped between all these structures, which is the likely cause of any warning on its trajectory's energy.", "known_errors": ["Against 15 barriers of small molecules on Ru, Rh, Ir and NiAl, derived from measurements (three are those of functionals that match molecular beams, one of them RPBE), the mean absolute error was 0.41 eV (46% of the mean size) in rev-vdW-DF2, 0.50 (55%) in r²SCAN+rVV10, 0.35 (39%) in optB88-vdW and 0.16 (18%) in RPBE. On average rev-vdW-DF2 put the 7 from the gas 0.56 eV (77%) too low, the 5 splittings on the surface 0.29 eV (31%) too low and the 3 recombinations 0.28 eV (22%) too high. In rev-vdW-DF2, 29 differences between them of over 0.2 eV (0.87 on average) were 58% off, and 86% had the right sign. So rev-vdW-DF2 missed our pass mark (0.2 eV and 25%, with differences under 50% off and 85% right in sign). RPBE met it. Trends between faces are barely tested. No measured case had a halogen, a precursor or a large ligand, or was on Mo or a silicide.", "A random 162 steps were searched again on PET-MAD alone, about three times as hard and from another seed. In rev-vdW-DF2 its top was over 0.1 eV lower (about 14% of a typical barrier) in 24, and that much higher in 11. Only 10 of the lower ones were converged saddles that lead to the products, and those were at most 0.5 eV lower.", "As a test of the program alone, VASP made r²SCAN+rVV10 single points on the same structures for 1099 steps of smaller fragments without spin. Its barriers differed from our DFT code's by a mean 0.004 eV (0.6% of their mean size), and by at most 0.03."], "outcome": "The top is a saddle that was converged on DFT's forces, with a negative curvature along its mode. DFT relaxations from its two sides gave the structures before and after it. Those could stop at 0.05 eV/Å, so either may be a shelf and no true minimum.", "top_above_the_reactants_eV": {"rev-vdW-DF2": 0.65, "r²SCAN+rVV10": 0.68, "optB88-vdW": 0.69, "RPBE": 0.88, "range": "0.23 eV, 32% of their mean size (0.04 eV without RPBE)"}, "reaction_energy_eV": {"rev-vdW-DF2": -0.19, "r²SCAN+rVV10": -0.2, "optB88-vdW": -0.2, "RPBE": -0.32, "range": "0.13 eV, 57% of their mean size (0.01 eV without RPBE)", "signs": "agree"}, "rates": {"about": "By transition-state theory, at kT/h over the highest in free energy of the top and the two sides, with no tunnelling, diffusion or count of equivalent paths. Where two fragments meet, a constant is per site, and is to be multiplied by both coverages. The adsorbate's atoms vibrate harmonically on a rigid slab, with imaginary modes and those under 50 cm⁻¹ raised to that, which understates the entropy of what is loosely bound.", "°C": [200, 300, 400], "forward": {"rev-vdW-DF2_zero_point_change_to_the_top_eV": -0.09, "rev-vdW-DF2_prefactor_over_the_top_at_300_°C_per_s": "4.0e+12", "log10_rate_constant_per_s": {"rev-vdW-DF2": [6.6, 7.7, 8.5], "r²SCAN+rVV10": [6.2, 7.4, 8.2], "optB88-vdW": [6.1, 7.3, 8.2], "RPBE": [4.1, 5.7, 6.8], "range": [2.5, 2.0, 1.7], "range_without_RPBE": [0.5, 0.4, 0.3]}}, "backward": {"rev-vdW-DF2_zero_point_change_to_the_top_eV": 0.02, "rev-vdW-DF2_prefactor_over_the_top_at_300_°C_per_s": "1.6e+11", "log10_rate_constant_per_s": {"rev-vdW-DF2": [2.2, 3.7, 4.8], "r²SCAN+rVV10": [1.7, 3.3, 4.5], "optB88-vdW": [1.6, 3.2, 4.4], "RPBE": [-1.7, 0.5, 2.0], "range": [3.9, 3.2, 2.8], "range_without_RPBE": [0.6, 0.5, 0.4]}}}, "in_rev-vdW-DF2": {"apart": {"CH3N(C)CHCN(C)CH3*": "C to 3 Co (×2); C to 1 Co", "CH3N(C)CHC*": "C to 3 Co (×2)", "CH3NC*": "C to 3 Co"}, "along_the_path": {"before": {"eV_against_the_top_on_the_structures_mesh": -0.45, "parting_N2–C7_Å": 1.45, "bonded": "C to 3 Co (×3); N to 1 Co"}, "top": {"eV_against_the_top_on_the_structures_mesh": 0.0, "parting_N2–C7_Å": 1.89, "bonded": "C to 3 Co (×3); N to 1 Co"}, "after": {"eV_against_the_top_on_the_structures_mesh": -0.76, "parting_N2–C7_Å": 3.31, "bonded": "C to 3 Co (×3)"}}, "at_the_top": {"bonds_to_the_slab_Å": {"C1–Co(s)": [1.85, 1.88, 1.96], "N2–Co(s)": [2.15], "C7–Co(s)": [1.96, 1.97, 2.05], "C11–Co(s)": [1.83, 1.86, 1.94]}, "own_bonds_Å": {"C1–N2": 1.32, "N2–C3": 1.46, "C7–C8": 1.39, "C8–N10": 1.38, "N10–C11": 1.38, "N10–C12": 1.46}, "bader_charge_e": -1.21, "bader_charges_e": {"C1": 0.06, "N2": -1.02, "C3": 0.32, "C7": -0.33, "C8": 0.42, "N10": -1.14, "C11": -0.08, "C12": 0.33}, "work_function_eV": {"clean": 5.21, "with_it": 3.7}, "d_band_centre_of_the_bonded_atoms_when_clean_eV": -1.39, "moment_of_the_cell_μB": {"clean": 106.89, "with_it": 102.62}, "largest_move_of_a_slab_atom_Å": 0.11, "wavenumbers_cm-1": "354i 75 105 116 121 145 177 201 253 270 295 320 333 395 430 444 468 573 582 677 727 915 980 1042 1066 1089 1096 1156 1249 1277 1313 1377 1399 1415 1423 1426 1435 1447 2886 2931 2967 3007 3021 3045 3088", "structure_Å": "C1 0.00 0.00 1.24; N2 -0.76 -0.59 2.15; C3 -1.62 0.14 3.08; H4 -1.04 0.37 3.99; H5 -2.47 -0.50 3.35; H6 -1.99 1.07 2.63; C7 -1.37 -2.23 1.45; C8 -1.42 -3.01 2.60; H9 -0.96 -2.78 3.56; N10 -2.11 -4.20 2.48; C11 -2.60 -4.39 1.21; C12 -2.01 -5.28 3.46; H13 -1.07 -5.84 3.33; H14 -2.06 -4.85 4.47; H15 -2.86 -5.95 3.30; Co(s) -1.38 -0.81 0.10; Co(s) 1.21 -0.80 0.04; Co(s) -0.08 1.41 0.05; Co(s) -2.57 -2.92 0.05; Co(s) -0.05 -2.95 0.06; Co(s) -1.31 -5.14 -0.03; Co(s) -3.85 -5.12 0.07"}}, "run_times": ["a search for a fragment's poses with the learned potential PET-MAD (79 atoms): 747 s on 16 vCPUs (Intel Xeon).", "a search for a step's saddles with the learned potential PET-MAD (79 atoms): 740 s on 16 vCPUs (Intel Xeon).", "rev-vdW-DF2 search for a saddle and its ends in our DFT code, with the learned potential PET-MAD choosing the steps, 2 runs (79 atoms): 1,251 to 2,981 s each on 16 vCPUs (Intel Xeon).", "rev-vdW-DF2 relaxation of a slab in our DFT code (64 atoms): 82 s on 16 vCPUs (Intel Xeon).", "rev-vdW-DF2 single point on a slab in our DFT code, with a search for lower electronic states, 3 runs (64 to 79 atoms): 138 to 361 s each on 16 vCPUs (Intel Xeon).", "r²SCAN+rVV10 single point on a slab in our DFT code, with a search for lower electronic states, 2 runs (64 to 79 atoms): 241 to 305 s each on 16 vCPUs (AMD EPYC).", "optB88-vdW single point on a slab in our DFT code, with a search for lower electronic states, 2 runs (64 to 79 atoms): 277 to 291 s each on 16 vCPUs (Intel Xeon).", "RPBE single point on a slab in our DFT code, with a search for lower electronic states, 2 runs (64 to 79 atoms): 124 to 380 s each on 16 vCPUs (AMD EPYC, Intel Xeon).", "searches for saddles and their ends with a learned potential, and not DFT (79 atoms): 24 s on one shared H100.", "rev-vdW-DF2 force constants of an adsorbate by finite differences in our DFT code, 3 runs (79 atoms): 697 to 1,700 s each on 16 vCPUs (AMD EPYC, Intel Xeon)."]}